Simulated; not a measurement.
{"material": "Ta(110) on La₂O₃(0001) (A-type sesquioxide structure)", "family": "metal films on oxides and halides", "design": {"metal": "Ta(110)", "substrate": "La2O3(0001)"}, "interface": "Ta(110) on La₂O₃(0001) (A-type sesquioxide structure)", "metal_structure": "bcc", "model": "A clean film on a clean face, at 0 K. It is strained to a common cell with at least six of its atoms to a layer, and never to a smaller one or a multiple of that, even where the two lattices match, so it usually meets the face at many different sites. The work of adhesion is the work to part them, or twice the metal's surface energy if that is less. The contact angle follows from it by the Young–Dupré equation.", "method": "r²SCAN+rVV10 with PAW at 450 eV, in the DFT code. The learned potential PET-MAD searched for the face's reconstruction and the film's placing, and DFT relaxed the lowest that it found, with the ceramic's lower half held and the film's outer layers rigid. There is no dipole correction. Each material's crystal and surface energy, and an insulator's band edges, were calculated once beforehand, and aren't among this design's timed runs.", "check_against_measurements": {"summary": "The work of adhesion was compared with published wetting, mostly read at second hand (Harding 1970, Ogino 1973, Li 1992, Gladkikh 2015, and others). Nearly all is of liquid drops, whose works were divided by 0.78, the median ratio of the liquids' measured tensions to the calculated surface energies. On 46 pairs, changes were 0.73 J/m² off, against 0.84 for predicting none, but changes of substrate alone were no better than predicting none, and Fe, Co and Ni on silica came out about 1 J/m² too low. So the least change is supported only for a change of metal. A single contact angle, fitted to all pairs, does better, at 0.60. Pairs that reacted in the laboratory were left out, though some are allowed here, such as Ti on MgO. The angle was not scored, and the height and the barrier are unchecked. Three pairs that were found later, on Y₂O₃ and BaTiO₃, were missed by 0.4 to 0.6 J/m², and leave those figures nearly as they are. Only 16 of the listed crystals were compared, so the rest are unchecked, as are films of Sb, Bi and compounds.", "properties": {"work of adhesion": {"bar": "missed, with an error in a change of 0.73 J/m² where at most 0.45 was allowed, and 73% of signs right where 80% were needed", "least_change_taken_as_resolved": "0.8 J/m²"}}, "failed": {"a work of adhesion's change between two substrates": "an error in a change of 0.68 J/m², against a bar of 0.45 and 0.60 for predicting no change"}}, "work_of_adhesion_J_per_m2": 1.65, "work_to_part_J_per_m2": 1.65, "work_to_part_before_sides_relax_J_per_m2": 2.99, "work_to_part_by_PET_MAD_J_per_m2": 1.51, "given_back_as_sides_relax_J_per_m2": {"film": 0.5, "ceramic": 0.84}, "contact_angle_degrees": 115, "metal_surface_energy_J_per_m2": 2.86, "ceramic_surface_energy_mean_of_both_faces_J_per_m2": 0.98, "first_layer_above_highest_ceramic_atom_angstrom": 1.5, "first_layer_to_nearest_ceramic_atom": {"Ta–O": {"least_angstrom": 2.03, "mean_angstrom": 2.45, "film_atoms": 12, "film_atoms_near_the_least": 9, "near_means_within_angstrom": 0.35}, "Ta–La": {"least_angstrom": 3.03, "mean_angstrom": 3.32, "film_atoms": 12, "film_atoms_near_the_least": 8, "near_means_within_angstrom": 0.35}}, "in_the_top_angstrom_of_a_cell_of_the_bare_face": "1 O and 1 La", "area_angstrom2": 93.6, "film_principal_strains": [0.0325, -0.0165], "angle_as_laid_between_film_shortest_in_plane_bond_and_face_shortest_repeat_degrees": 23.4, "k_mesh": [4, 2, 1], "electron_barrier_with_HSE06_edges_eV": 1.09, "ceramic_HSE06_gap_on_its_mesh_eV": 5.29, "barrier_range_over_the_middle_atoms_eV": 0.4, "barrier_definition": "The bulk's HSE06 conduction edge, lined up on the electrostatic potential at the slab's middle atoms, less the slab's r²SCAN+rVV10 Fermi level. The range is the span of those atoms' line-ups. That span is between single sites of a thin, relaxed slab, and isn't the mean's error. In 173 test designs the innermost atoms alone moved the mean by at most about 0.25 eV.", "bulk_HSE06_and_r2SCAN_edges_seconds_on_16_CPUs": 53, "structure_relaxed_by_PET_MAD": {"cell_angstrom": [[0.0, 6.805, 0.0], [-13.75, 3.402, 0.0], [0.0, 0.0, 30.686]], "elements": ["O", "O", "O", "O", "O", "O", "O", "La", "La", "La", "La", "La", "La", "La", "O", "O", "O", "O", "O", "O", "O", "La", "La", "La", "La", "La", "La", "La", "O", "O", "O", "O", "O", "O", "O", "O", "O", "O", "O", "O", "O", "O", "La", "La", "La", "La", "La", "La", "La", "O", "O", "O", "O", "O", "O", "O", "La", "La", "La", "La", "La", "La", "La", "O", "O", "O", "O", "O", "O", "O", "Ta", "Ta", "Ta", "Ta", "Ta", "Ta", "Ta", "Ta", "Ta", "Ta", "Ta", "Ta", "Ta", "Ta", "Ta", "Ta", "Ta", "Ta", "Ta", "Ta", "Ta", "Ta", "Ta", "Ta", "Ta", "Ta", "Ta", "Ta", "Ta", "Ta", "Ta", "Ta", "Ta", "Ta", "Ta", "Ta", "Ta", "Ta", "Ta", "Ta", "Ta", "Ta", "Ta", "Ta", "Ta", "Ta", "Ta", "Ta"], "positions_angstrom": [[-9.816, 5.675, 5.5], [-11.78, 9.077, 5.5], [-5.888, 5.675, 5.5], [-7.852, 2.272, 5.5], [-13.745, 5.675, 5.5], [-1.959, 5.675, 5.5], [-3.923, 2.272, 5.5], [-7.84, 4.549, 6.103], [-9.804, 7.951, 6.103], [-3.911, 4.549, 6.103], [-5.876, 7.951, 6.103], [-11.768, 4.549, 6.103], [-13.733, 7.951, 6.103], [-1.947, 1.147, 6.103], [-9.841, 3.388, 7.606], [-11.805, 6.79, 7.606], [-5.912, 3.388, 7.606], [-7.876, 6.79, 7.606], [-0.019, 6.79, 7.606], [-1.983, 3.388, 7.606], [-3.948, 6.79, 7.606], [-9.818, 5.673, 9.084], [-11.782, 9.076, 9.084], [-5.889, 5.673, 9.084], [-7.853, 2.271, 9.084], [-13.746, 5.673, 9.084], [-1.96, 5.673, 9.084], [-3.925, 2.271, 9.084], [-7.857, 4.536, 9.743], [-9.822, 7.939, 9.743], [-3.929, 4.536, 9.743], [-5.893, 7.939, 9.743], [-11.786, 4.536, 9.743], [-0.0, 4.536, 9.743], [-1.964, 1.134, 9.743], [-9.828, 5.711, 11.548], [-11.782, 9.066, 11.586], [-5.914, 5.652, 11.56], [-7.827, 2.248, 11.618], [0.01, 2.313, 11.554], [-2.0, 5.654, 11.601], [-3.9, 2.241, 11.571], [-7.932, 4.544, 12.17], [-9.83, 7.957, 12.15], [-3.974, 4.5, 12.135], [-5.848, 7.905, 12.124], [-11.791, 4.559, 12.221], [-13.758, 7.974, 12.162], [-1.876, 1.13, 12.179], [-9.777, 3.462, 13.658], [-11.766, 6.805, 13.96], [-5.762, 3.398, 13.837], [-7.792, 6.742, 13.922], [-0.006, 0.03, 13.611], [-2.046, 3.342, 13.93], [-4.08, 6.77, 13.867], [-9.792, 5.728, 15.463], [-11.799, 9.051, 15.049], [-5.937, 5.638, 15.16], [-7.753, 2.21, 15.019], [-0.048, 2.332, 15.48], [-2.159, 5.563, 15.124], [-3.913, 2.196, 15.143], [-7.713, 4.325, 15.959], [-9.745, 8.31, 15.964], [-3.953, 4.437, 16.487], [-5.981, 8.044, 16.423], [-11.788, 4.415, 15.971], [-0.09, 4.906, 15.951], [-2.082, 0.94, 15.928], [-7.394, 10.896, 17.942], [-5.015, 8.986, 18.153], [-2.43, 7.474, 17.928], [-14.032, 12.451, 18.543], [-11.779, 10.811, 17.959], [-9.583, 8.803, 17.926], [-7.12, 7.262, 18.129], [-4.765, 12.373, 18.155], [-2.644, 10.645, 18.175], [-13.985, 8.8, 17.921], [-11.782, 14.053, 18.429], [-9.519, 12.468, 18.537], [-7.187, 12.416, 20.493], [-4.901, 10.735, 20.436], [-2.619, 9.006, 20.5], [-14.083, 14.159, 20.572], [-11.779, 12.365, 20.571], [-9.464, 10.648, 20.518], [-7.166, 9.009, 20.415], [-4.909, 7.332, 20.435], [-2.638, 5.609, 20.434], [-14.095, 10.642, 20.524], [-11.779, 9.025, 20.502], [-9.475, 7.354, 20.57], [-7.198, 10.707, 22.856], [-4.906, 9.006, 22.856], [-2.614, 7.305, 22.856], [-14.073, 12.408, 22.856], [-11.781, 10.707, 22.856], [-9.489, 9.006, 22.856], [-7.198, 7.305, 22.856], [-4.906, 12.408, 22.856], [-2.614, 10.707, 22.856], [-14.073, 9.006, 22.856], [-11.781, 14.109, 22.856], [-9.489, 12.408, 22.856], [-7.198, 12.408, 25.186], [-4.906, 10.707, 25.186], [-2.614, 9.006, 25.186], [-14.073, 14.109, 25.186], [-11.781, 12.408, 25.186], [-9.489, 10.707, 25.186], [-7.198, 9.006, 25.186], [-4.906, 7.305, 25.186], [-2.614, 5.604, 25.186], [-14.073, 10.707, 25.186], [-11.781, 9.006, 25.186], [-9.489, 7.305, 25.186]]}, "structure_relaxed_by_DFT": {"cell_angstrom": [[0.0, 6.805, 0.0], [-13.75, 3.402, 0.0], [0.0, 0.0, 30.686]], "elements": ["O", "O", "O", "O", "O", "O", "O", "La", "La", "La", "La", "La", "La", "La", "O", "O", "O", "O", "O", "O", "O", "La", "La", "La", "La", "La", "La", "La", "O", "O", "O", "O", "O", "O", "O", "O", "O", "O", "O", "O", "O", "O", "La", "La", "La", "La", "La", "La", "La", "O", "O", "O", "O", "O", "O", "O", "La", "La", "La", "La", "La", "La", "La", "O", "O", "O", "O", "O", "O", "O", "Ta", "Ta", "Ta", "Ta", "Ta", "Ta", "Ta", "Ta", "Ta", "Ta", "Ta", "Ta", "Ta", "Ta", "Ta", "Ta", "Ta", "Ta", "Ta", "Ta", "Ta", "Ta", "Ta", "Ta", "Ta", "Ta", "Ta", "Ta", "Ta", "Ta", "Ta", "Ta", "Ta", "Ta", "Ta", "Ta", "Ta", "Ta", "Ta", "Ta", "Ta", "Ta", "Ta", "Ta", "Ta", "Ta", "Ta", "Ta"], "positions_angstrom": [[-9.816, 5.675, 5.5], [-11.78, 9.077, 5.5], [-5.888, 5.675, 5.5], [-7.852, 2.272, 5.5], [-13.745, 5.675, 5.5], [-1.959, 5.675, 5.5], [-3.923, 2.272, 5.5], [-7.84, 4.549, 6.103], [-9.804, 7.951, 6.103], [-3.911, 4.549, 6.103], [-5.876, 7.951, 6.103], [-11.768, 4.549, 6.103], [-13.733, 7.951, 6.103], [-1.947, 1.147, 6.103], [-9.841, 3.388, 7.606], [-11.805, 6.79, 7.606], [-5.912, 3.388, 7.606], [-7.876, 6.79, 7.606], [-0.019, 6.79, 7.606], [-1.983, 3.388, 7.606], [-3.948, 6.79, 7.606], [-9.818, 5.673, 9.084], [-11.782, 9.076, 9.084], [-5.889, 5.673, 9.084], [-7.853, 2.271, 9.084], [-13.746, 5.673, 9.084], [-1.96, 5.673, 9.084], [-3.925, 2.271, 9.084], [-7.857, 4.536, 9.743], [-9.822, 7.939, 9.743], [-3.929, 4.536, 9.743], [-5.893, 7.939, 9.743], [-11.786, 4.536, 9.743], [0.0, 4.536, 9.743], [-1.964, 1.134, 9.743], [-9.804, 5.726, 11.517], [-11.783, 9.045, 11.558], [-5.912, 5.644, 11.511], [-7.824, 2.245, 11.579], [-0.004, 2.326, 11.517], [-1.997, 5.644, 11.571], [-3.906, 2.229, 11.528], [-7.925, 4.539, 12.203], [-9.819, 7.968, 12.168], [-3.98, 4.485, 12.149], [-5.845, 7.89, 12.138], [-11.783, 4.568, 12.228], [-13.768, 7.972, 12.181], [-1.872, 1.12, 12.212], [-9.813, 3.472, 13.537], [-11.776, 6.773, 13.845], [-5.741, 3.378, 13.756], [-7.774, 6.72, 13.842], [0.045, 0.087, 13.494], [-2.039, 3.288, 13.831], [-4.103, 6.727, 13.771], [-9.791, 5.703, 15.403], [-11.816, 9.035, 14.979], [-5.925, 5.629, 15.194], [-7.688, 2.182, 15.036], [-0.067, 2.256, 15.398], [-2.289, 5.452, 15.162], [-3.912, 2.117, 15.135], [-7.748, 4.327, 15.852], [-9.757, 8.37, 15.849], [-4.077, 4.195, 16.567], [-5.954, 7.991, 16.378], [-11.782, 4.389, 15.862], [-0.136, 5.015, 15.833], [-2.031, 0.852, 15.796], [-7.419, 10.904, 17.892], [-4.988, 9.148, 18.04], [-2.44, 7.467, 17.844], [-14.038, 12.493, 18.417], [-11.778, 10.854, 17.889], [-9.585, 8.847, 17.821], [-7.155, 7.355, 18.083], [-4.779, 12.43, 18.11], [-2.57, 10.7, 18.131], [-13.985, 8.85, 17.818], [-11.785, 14.103, 18.336], [-9.515, 12.525, 18.42], [-7.174, 12.475, 20.393], [-4.92, 10.787, 20.338], [-2.646, 9.055, 20.385], [-14.084, 14.192, 20.442], [-11.783, 12.396, 20.463], [-9.473, 10.698, 20.391], [-7.186, 9.07, 20.328], [-4.912, 7.397, 20.314], [-2.636, 5.668, 20.341], [-14.095, 10.699, 20.389], [-11.784, 9.064, 20.394], [-9.48, 7.396, 20.443], [-7.206, 10.757, 22.687], [-4.914, 9.056, 22.687], [-2.622, 7.355, 22.687], [-14.081, 12.458, 22.687], [-11.789, 10.757, 22.687], [-9.497, 9.056, 22.687], [-7.206, 7.355, 22.687], [-4.914, 12.458, 22.687], [-2.622, 10.757, 22.687], [-14.081, 9.056, 22.687], [-11.789, 14.16, 22.687], [-9.497, 12.458, 22.687], [-7.206, 12.458, 25.018], [-4.914, 10.757, 25.018], [-2.622, 9.056, 25.018], [-14.081, 14.159, 25.018], [-11.789, 12.458, 25.018], [-9.497, 10.757, 25.018], [-7.206, 9.056, 25.018], [-4.914, 7.355, 25.018], [-2.622, 5.654, 25.018], [-14.081, 10.757, 25.018], [-11.789, 9.056, 25.018], [-9.497, 7.355, 25.018]]}, "notes_on_the_results": {"warnings": ["The ceramic's top, from which the height is taken, is at its highest O, and 0.79 Å above the bare face's. Of the atoms in its outer 1 Å, 2 of 7 O have risen by 0.60 to 0.79 Å, 2 of 7 La have risen by 0.23 Å and 2 of 7 La have sunk by 0.13 to 0.19 Å. The rest have kept their heights within 0.1 Å."]}, "run_times": ["search of a film's placings with PET-MAD (118 atoms): 58 s on 16 vCPUs (Intel Xeon).", "r²SCAN+rVV10 relaxation of a slab, 5 runs (48 to 118 atoms): 54 to 647 s each on 16 vCPUs (Intel Xeon).", "r²SCAN+rVV10 levels of a slab (118 atoms): 205 s on 16 vCPUs (Intel Xeon)."]}